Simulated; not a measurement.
{"formula": "MgAgZnGa2", "space_group": "Cmcm", "property": "optical response and colour of a metal", "method": {"name": "r²SCAN", "program": "dft", "known_error": "In our tests on 21 metals, its reflectance near 633 nm missed the measured one by 4 percentage points in the median, but by 19 to 28 in copper, TiN and AuAl₂, and in an earlier test by 38 in VN."}, "notes": ["The spectrum is that of independent particles, without local fields or spin–orbit coupling. The free electrons' damping isn't calculated, but taken as 0.1 eV. The transitions between bands are smeared by 0.1 eV, and their lifetimes, which would smooth peaks and dips, are left out.", "A reflectance is a flat surface's at normal incidence, and the colour is that of its mirror reflection in daylight. They and ε are means over polarisations. The film is free-standing and has that mean ε, and the sunlight is AM1.5G. The sphere is far smaller than the wavelength, and a value for a range is a mean over photon energy.", "r²SCAN puts the filled d bands of Ag too high, so any transitions from them begin too low, in a true metal by some tenths of an eV.", "The lowest plasmon is taken as the first energy at which ε₁ rises through zero with an ε₂ under 2, or under 5 if that zero is sharp. The strongest peak of energy loss can lie far higher. Over 8 eV ε₁ often grazes zero, so the plasmon can be many eV wide, and another zero could have counted. Its energy hasn't been tested against measurement."], "values": {"unscreened_plasma_energy_of_free_electrons_eV": 6.73, "least_unscreened_plasma_energy_over_polarisations_eV": 5.61, "polarisation_of_plasmon_and_onset": "along a", "lowest_plasmon_eV": 12.59, "interband_onset_eV": null, "reflectance_percent": {"450 nm": 76, "550 nm": 78, "633 nm": 78, "650 nm": 78}, "permittivity_at_633_nm": {"ε1": -25, "ε2": 23}, "interband_ε2": {"0.5 eV": 156, "0.75 eV": 89, "1 eV": 80, "1.25 eV": 48, "1.5 eV": 32, "2 eV": 22, "3 eV": 10, "5 eV": 2.7}, "plasmonic_quality_−ε1/ε2_at_633_nm": 1.1, "colour_CIELAB": {"L*": 91, "a*": 0, "b*": 1, "C*": 1}, "sunlight_absorbed_by_an_opaque_piece_percent": 19, "daylight_through_a_10_nm_film_percent": 16, "width_of_hyperbolic_range_eV": 0.0, "absorption_of_a_small_sphere_in_water_um2_per_um3": {"400 to 700 nm": 8.4, "700 to 1350 nm": 1.9}, "mean_interband_ε2_from_800_to_2500_nm": 75}, "structure": {"cell": {"a": 3.976, "b": 9.285, "c": 9.458}, "sites": [["Mg", "4c", 0, 0.4246, 0.25], ["Ag", "4a", 0, 0, 0], ["Zn", "4c", 0, 0.1321, 0.25], ["Ga", "8f", 0, 0.281, 0.5945]], "relaxed_in": "r²SCAN", "starting_structure": "a calculated one from the Alexandria database"}, "ground_state": {"method": "r²SCAN", "program": "dft", "energy_above_hull_meV_per_atom": 99, "magnetic_order": "none"}, "notes_on_the_results": {"notes": ["The free electrons' plasma energy is 6.73 eV (7.6 along a, 5.6 along b and 6.8 along c). The plasmon is given for light polarised along a, where the crystal conducts best. With the transitions between bands, the lowest plasmon lies at 12.59 eV, where that polarisation's ε₁ rises through zero and ε₂, with the free electrons' part, is 0.65.", "For light polarised along a, the ε₂ of the transitions between bands is already over 1 at 0.3 eV, the lowest energy that is looked at, so no onset is given. A clear window, in which it stays under 1 just above the plasmon, is looked for only where the plasmon lies under 5 eV.", "At 633 nm, by axis, ε is −26 + 19i along a, −13 + 27i along b and −36 + 22i along c. Depending on the polarisation, it reflects 81% along a, 68% along b and 85% along c, a contrast of 17 points.", "The absorption of a small sphere of it in water has no strong, clear peak between 0.5 and 5 eV, but rises to 132 μm² per μm³ by 5 eV. The sphere's plasmon needs ε₁ near −3.5 and a small ε₂."]}, "run_times": {"this_property": ["r²SCAN single point with independent-particle optics (10 atoms, 384 k-points, 192-point k-mesh for the optics, 121 bands, k·p interpolation between the k-points): 2.0 min on 4 vCPUs (Intel Xeon)."]}}